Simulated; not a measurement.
{"formula": "Ca2FeWO6", "space_group": "P-1", "property": "altermagnetism and spin splitting", "method": {"name": "r²SCAN+U (U = 2.5 eV on Fe and 3 eV on W)", "program": "dft", "known_error": "Its classing of a given order agreed with a second analysis for all 137 antiferromagnets in our tests, so it is as sure as the calculated order and structure."}, "notes": ["In the calculated order, spins are opposed in all of the Fe–Fe pairs at 5.45 Å and in none at 5.49 Å. The real crystal's pattern can be another.", "The values leave out spin–orbit coupling.", "The remaining notes are on the crystal's structure and ground state.", "In our tests on oxides, the gap in r²SCAN with a U missed measured ones by 0.5 eV on average, and was about as often too wide as too narrow.", "r²SCAN+U can choose the wrong magnetic order, or give one to a crystal that really has none."], "caution": "The crystal's structure or ground state is in some doubt; see the notes after the results.", "structure": {"cell": {"a": 5.491, "b": 5.453, "c": 5.533, "alpha": 119.15, "beta": 91.33, "gamma": 118.81}, "sites": [["Ca", "2i", 0.2521, 0.5001, 0.7314], ["Fe", "1a", 0, 0, 0], ["W", "1f", 0.5, 0, 0.5], ["O", "2i", 0.1971, 0.8873, 0.6701], ["O", "2i", 0.2727, 0.5373, 0.1648], ["O", "2i", 0.3178, 0.1176, 0.3125]], "relaxed_in": "r²SCAN+U (U = 2.5 eV on Fe and 3 eV on W)", "starting_structure": "a calculated one from the Alexandria database"}, "values": {"is_altermagnet": false, "largest_spin_moment_within_a_sphere_μB": 3.43}, "ground_state": {"method": "r²SCAN+U", "program": "dft", "energy_above_hull_meV_per_atom": 25, "magnetic_order": "antiferromagnetic"}, "notes_on_the_results": {"notes": ["It isn't an altermagnet, since a translation takes one spin's atoms to the other's, which makes the two spins' bands the same at every k-point. None of the orders that were searched is one.", "The remaining notes are on the crystal's structure and ground state.", "The crystal lies 25 meV per atom above another structure of this formula, one from the Materials Project in space group P2_1/c.", "The lowest calculated mixture of competing phases rests on the fitted energy of Fe, with which that metal's compounds are usually off by 0.1 eV for each of its atoms, and seldom by over 0.3. Alloys and other metal-rich compounds of Fe are left out in r²SCAN+U, and one of them might lower the mixture."]}}